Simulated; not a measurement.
{"formula": "LiYS2", "space_group": "R-3m", "property": "Seebeck coefficient against doping and temperature", "of": {"carriers": "electrons"}, "method": {"name": "Boltzmann equation at a constant relaxation time, on r²SCAN's bands with spin–orbit coupling", "program": "The DFT code and BoltzTraP2 26.3.1", "known_error": "In our only tests with gaps over 1 eV in r²SCAN, on three oxides and TiCoSb, whose gaps reach 2.2 eV, it fell short of all 14 measured coefficients, typically by a third."}, "notes": ["BoltzTraP2 interpolated the bands from 298 k-points that symmetry leaves distinct, and misses further points near the edges by about 2 meV.", "Each mass is that of one parabolic band with as many electrons and the same conductivity or Seebeck coefficient.", "The values without an axis are for grains of all orientations side by side.", "While one sign of carrier conducts, the coefficient depends on how the relaxation time changes with energy, and not on its length. The second set of values has scattering in proportion to the density of states, which in doped crystals missed measurements by more, nearly always falling short, and sometimes had the wrong sign.", "The highest power factor is sought among the dopings of 10¹⁷ to 10²¹ per cm³ that give the coefficient the carriers' own sign, and leave the Fermi level within 0.5 eV of the gap.", "Doping only moves the Fermi level in the static crystal's bands, which is crude at 10²¹ per cm³. Phonon drag and polarons are left out, and whether the crystal can be so doped or so heated isn't calculated.", "The remaining notes are on the crystal's structure and ground state.", "The gap in r²SCAN is typically 20 to 30% too narrow, by our tests."], "values": {"net_doping_per_cm3": [1e+18, 1e+19, 1e+20, 1e+21], "seebeck_coefficient_microvolt_per_K": {"300 K": [-521, -324, -144, -38], "600 K": [-612, -414, -223, -75], "900 K": [-666, -468, -274, -108]}, "seebeck_coefficient_with_scattering_by_density_of_states_microvolt_per_K": {"300 K": [-470, -276, -107, -20], "600 K": [-561, -364, -176, -43], "900 K": [-613, -415, -223, -65]}, "seebeck_coefficient_by_axis_microvolt_per_K": {"a": {"300 K": [-521, -325, -145, -39], "600 K": [-613, -415, -224, -78], "900 K": [-668, -471, -276, -113]}, "c": {"300 K": [-519, -323, -143, -36], "600 K": [-608, -410, -219, -69], "900 K": [-659, -461, -266, -97]}}, "conductivity_over_relaxation_time_1e18_per_ohm_m_s": {"300 K": [0.057, 0.57, 5.6, 50], "600 K": [0.055, 0.55, 5.4, 49], "900 K": [0.052, 0.52, 5.2, 48]}, "conductivity_over_relaxation_time_by_axis_1e18_per_ohm_m_s": {"a": {"300 K": [0.061, 0.61, 6.0, 54], "600 K": [0.059, 0.59, 5.8, 54], "900 K": [0.057, 0.57, 5.6, 53]}, "c": {"300 K": [0.05, 0.49, 4.8, 40], "600 K": [0.047, 0.47, 4.6, 39], "900 K": [0.044, 0.44, 4.3, 37]}}, "fermi_level_above_the_conduction_band_bottom_eV": {"300 K": [-0.09, -0.03, 0.05, 0.27], "600 K": [-0.24, -0.12, 0.02, 0.26], "900 K": [-0.41, -0.23, -0.04, 0.25]}, "conductivity_mass_in_electron_masses": {"300 K": [0.49, 0.5, 0.5, 0.57], "600 K": [0.52, 0.52, 0.52, 0.58], "900 K": [0.54, 0.54, 0.54, 0.59]}, "seebeck_mass_in_electron_masses": {"300 K": [1.2, 1.2, 1.2, 1.3], "600 K": [1.2, 1.2, 1.3, 1.3], "900 K": [1.3, 1.3, 1.3, 1.3]}, "highest_power_factor_over_relaxation_time_1e10_W_per_m_K2_s": {"300 K": 12, "600 K": 32, "900 K": 57}, "doping_at_that_power_factor_per_cm3": {"300 K": 1e+20, "600 K": 3e+20, "900 K": 6e+20}, "seebeck_coefficient_at_that_power_factor_microvolt_per_K": {"300 K": -132, "600 K": -136, "900 K": -136}, "gap_of_these_bands_eV": 2.36}, "structure": {"cell": {"a": 3.909, "c": 18.524}, "sites": [["Li", "3a", 0, 0, 0], ["Y", "3b", 0, 0, 0.5], ["S", "6c", 0, 0, 0.2499]], "relaxed_in": "r²SCAN", "starting_structure": "a calculated one from the Materials Project"}, "ground_state": {"method": "r²SCAN", "program": "dft", "energy_above_hull_meV_per_atom": 0, "magnetic_order": "none"}, "notes_on_the_results": {"notes": ["The bands have a gap of 2.36 eV, against a gap of 2.37 eV without spin–orbit coupling.", "Within 0.3 eV of their bottom, the conduction bands have minima at the zone-boundary point k = (0, 0.5, 1) (3 valleys). Here k is in the reciprocal axes of the conventional cell. Valleys with a barrier of under 15 meV between them count as one."]}, "run_times": {"this_property": ["r²SCAN+SOC single point with band energies (4 atoms, 108 k-points, bands at 58 k-points): 12 s on 4 vCPUs (AMD EPYC).", "r²SCAN+SOC single point with band energies, 2 runs (4 atoms, 108 k-points): 7 s (bands at 148 k-points) and 7 s (bands at 132 k-points) on 16 vCPUs (AMD EPYC).", "BoltzTraP2, band interpolation and Boltzmann transport (4 atoms, 4 bands, 298 irreducible k-points): 6 s on 4 vCPUs (AMD EPYC).", "BoltzTraP2, band interpolation and search for valleys (4 atoms, 4 bands, 298 irreducible k-points): 4 s on 4 vCPUs (AMD EPYC).", "Together these used 5.2 vCPU-minutes."]}}